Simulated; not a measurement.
{"formula": "Ca3Au2In4", "space_group": "C2/m", "property": "optical response and colour of a metal", "method": {"name": "r²SCAN", "program": "dft", "known_error": "In our tests on 21 metals, its reflectance near 633 nm missed the measured one by 4 percentage points in the median, but by 19 to 28 in copper, TiN and AuAl₂, and in an earlier test by 38 in VN."}, "notes": ["The spectrum is that of independent particles, without local fields or spin–orbit coupling. The free electrons' damping isn't calculated, but taken as 0.1 eV. The transitions between bands are smeared by 0.1 eV, and their lifetimes, which would smooth peaks and dips, are left out.", "A reflectance is a flat surface's at normal incidence, and the colour is that of its mirror reflection in daylight. They and ε are means over polarisations. The film is free-standing and has that mean ε, and the sunlight is AM1.5G. The sphere is far smaller than the wavelength, and a value for a range is a mean over photon energy.", "r²SCAN puts the filled d bands of Au too high, so any transitions from them begin too low, in a true metal by some tenths of an eV.", "The lowest plasmon is taken as the first energy at which ε₁ rises through zero with an ε₂ under 2, or under 5 if that zero is sharp. The strongest peak of energy loss can lie far higher. Over 8 eV ε₁ often grazes zero, so the plasmon can be many eV wide, and another zero could have counted. Its energy hasn't been tested against measurement."], "structure": {"cell": {"a": 11.365, "b": 4.734, "c": 9.279, "beta": 114.33}, "sites": [["Ca", "2a", 0, 0, 0], ["Ca", "4i", 0.3157, 0, 0.3618], ["Au", "4i", 0.4009, 0, 0.7321], ["In", "4i", 0.0177, 0, 0.3548], ["In", "4i", 0.2587, 0, 0.9158]], "relaxed_in": "r²SCAN", "starting_structure": "a calculated one from the Alexandria database"}, "values": {"unscreened_plasma_energy_of_free_electrons_eV": 3.77, "least_unscreened_plasma_energy_over_polarisations_eV": 2.95, "polarisation_of_plasmon_and_onset": "in the direction in which the crystal conducts best", "lowest_plasmon_eV": 11.16, "interband_onset_eV": null, "reflectance_percent": {"450 nm": 54, "550 nm": 63, "633 nm": 65, "650 nm": 64}, "permittivity_at_633_nm": {"ε1": -7.2, "ε2": 25}, "interband_ε2": {"0.5 eV": 46, "0.75 eV": 27, "1 eV": 23, "1.25 eV": 28, "1.5 eV": 27, "2 eV": 23, "3 eV": 9.8, "5 eV": 5.0}, "plasmonic_quality_−ε1/ε2_at_633_nm": 0.29, "colour_CIELAB": {"L*": 83, "a*": -1, "b*": 8, "C*": 8}, "sunlight_absorbed_by_an_opaque_piece_percent": 40, "daylight_through_a_10_nm_film_percent": 24, "width_of_hyperbolic_range_eV": 0.0, "absorption_of_a_small_sphere_in_water_um2_per_um3": {"400 to 700 nm": 21, "700 to 1350 nm": 5.2}, "mean_interband_ε2_from_800_to_2500_nm": 28}, "ground_state": {"method": "r²SCAN", "program": "dft", "energy_above_hull_meV_per_atom": 26, "magnetic_order": "none"}, "notes_on_the_results": {"notes": ["The free electrons' plasma energy is 3.77 eV (4.2 along b, 4.0 at 11° from c and 2.9 at 13° from a). The plasmon is given for light polarised in the direction in which the crystal conducts best. That polarisation's ε₁ first rises through zero at 1.12 eV, but with an ε₂ of 19 that is too damped to count as a plasmon. The lowest zero that is sharp, or has little loss, is the plasmon at 11.16 eV.", "For light polarised in the direction in which the crystal conducts best, the ε₂ of the transitions between bands is already over 1 at 0.3 eV, the lowest energy that is looked at, so no onset is given. A clear window, in which it stays under 1 just above the plasmon, is looked for only where the plasmon lies under 5 eV.", "At 633 nm, depending on the polarisation, the reflectance runs from 62 to 68%, a contrast of 6 points.", "The absorption of a small sphere of it in water has no strong, clear peak between 0.5 and 5 eV, but rises to 101 μm² per μm³ by 5 eV. The sphere's plasmon needs ε₁ near −3.5 and a small ε₂.", "From 0.61 eV to 1.36 eV, ε₁ is negative for one polarisation and positive for another, and that is the widest of several such stretches. But to count as hyperbolic it has to be larger in size than ε₂ in both, and no such range is 0.05 eV wide. Within that stretch it comes nearest at 0.92 eV, where ε is −14 + 25i at 3° from c and 15 + 28i nearly perpendicular to the bc plane."]}, "run_times": {"this_property": ["r²SCAN single point with independent-particle optics (9 atoms, 288 k-points, 140 bands, k·p interpolation between the k-points): 2.6 min on 4 vCPUs (AMD EPYC)."]}}